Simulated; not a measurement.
{"formula": "MnVWO6", "space_group": "P-1", "property": "band gap and magnetic moments under pressure", "method": {"name": "r²SCAN+U (U = 1.7 eV on Mn, 1 eV on V and 3 eV on W), from cells of slightly less and more volume with the shape and atoms relaxed, at 0 K", "program": "dft", "known_error": "In our tests of r²SCAN on nine mostly stiff crystals without moments, the gap's dE/d ln V was on average 1.0 eV from the measured one and its dE/dP 7 meV per GPa, though a soft crystal's error per GPa can be many times that, and those tests say nothing of a magnet's slopes."}, "notes": ["The slopes leave out spin–orbit coupling, which can change them.", "The remaining notes are on the crystal's structure and ground state.", "In our tests on oxides, the gap in r²SCAN with a U missed measured ones by 0.5 eV on average, and was about as often too wide as too narrow.", "r²SCAN+U can choose the wrong magnetic order, or give one to a crystal that really has none.", "With a U, an order of the d orbitals can distort a crystal far more than it really does."], "structure": {"cell": {"a": 4.98, "b": 5.038, "c": 9.235, "alpha": 90.3, "beta": 90.58, "gamma": 119.05}, "sites": [["Mn", "1a", 0, 0, 0], ["Mn", "1b", 0, 0, 0.5], ["V", "2i", 0.3302, 0.6701, 0.2309], ["W", "2i", 0.3432, 0.6807, 0.7356], ["O", "2i", 0.0027, 0.3516, 0.3613], ["O", "2i", 0.0076, 0.6412, 0.1377], ["O", "2i", 0.3479, 0.9972, 0.8639], ["O", "2i", 0.355, 0.3594, 0.6387], ["O", "2i", 0.3608, 0.0007, 0.3667], ["O", "2i", 0.3688, 0.3503, 0.1339]], "relaxed_in": "r²SCAN+U (U = 1.7 eV on Mn, 1 eV on V and 3 eV on W)", "starting_structure": "a calculated one from the Alexandria database"}, "values": {"gap_slope_with_pressure_meV_per_GPa": -26.2, "gap_slope_with_log_volume_eV": 3.02, "least_direct_gap_slope_with_log_volume_eV": 2.86, "log_moment_slope_with_log_volume": 0.16, "hydrostatic_bulk_modulus_GPa": 115}, "ground_state": {"method": "r²SCAN+U", "program": "dft", "energy_above_hull_meV_per_atom": 65, "band_gap_eV": 1.31, "band_gap_with_spin_orbit_eV": 1.3, "magnetic_order": "antiferromagnetic"}, "notes_on_the_results": {"notes": ["With 2% less and more volume (steps of 0.02 in ln V), and the shape and atoms relaxed, in the same magnetic order, the pressure changes by +2.42 and −2.19 GPa, which is a bulk modulus of 115 GPa. Each 1% of volume changes a by 0.17%, b by 0.20% and c by 0.61%, and the angles too.", "The r²SCAN+U gap changes by −64 meV when squeezed and by +56 meV when stretched, so dE/d ln V is 3.02 eV and dE/dP is −26.2 meV per GPa.", "The least direct gap changes by −61 meV when squeezed and by +54 meV when stretched, so its dE/d ln V is 2.86 eV and its dE/dP is −24.9 meV per GPa.", "The integral of the spin density's size, which is 0.67 μB per atom, changes by −0.32% when squeezed and by +0.30% when stretched, so d ln m/d ln V is 0.16.", "The remaining notes are on the crystal's structure and ground state.", "The crystal's relaxation began in space group P-31c with 18 atoms in the primitive cell, and didn't keep that symmetry."]}, "run_times": {"this_property": ["r²SCAN+U relaxation in a fixed cell, 9 runs (36 atoms, 112 k-points, spin-polarised): from 95 s (2 steps) to 6.5 min (7 steps) on 16 vCPUs, summing to 39 min.", "r²SCAN+U single point with band energies, 3 runs (36 atoms, 112 k-points, bands at 77 k-points, spin-polarised): 2.3 to 4.6 min each on 16 vCPUs, summing to 9.5 min.", "Together these used 13 vCPU-hours."]}}